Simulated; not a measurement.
{"formula": "AgAlS2", "space_group": "R3m", "property": "large polarons", "method": {"name": "r²SCAN, by Fröhlich's model and Feynman's solution of it, from the band masses, the Born charges and the vibrations at Γ", "program": "dft", "known_error": "In our tests on six simple semiconductors and halides, the electrons' coupling lay within 20% of the value that follows from measurements in five (listed by Devreese, arXiv:cond-mat/0004497) and was half of it in CuCl (whose measured phonon we took from memory), and holes, edges of d or f bands and compounds of Pb, Bi or Po weren't tested."}, "notes": ["The remaining notes are on the crystal's structure and ground state.", "r²SCAN puts Cu's and Ag's filled d levels too high, so such a compound's gap is typically 0.6 to 1.1 eV too narrow, and can close."], "values": {"electron_frohlich_coupling": null, "electron_polaron_binding_meV": null, "electron_polaron_mass_m_e": null, "hole_frohlich_coupling": null, "hole_polaron_binding_meV": null, "hole_polaron_mass_m_e": null, "mean_longitudinal_polar_phonon_meV": null}, "structure": {"cell": {"a": 3.517, "c": 20.664}, "sites": [["Ag", "3a", 0, 0, 0], ["Al", "3a", 0, 0, 0.1563], ["S", "3a", 0, 0, 0.4226], ["S", "3a", 0, 0, 0.8832]], "relaxed_in": "r²SCAN", "starting_structure": "a calculated one from the Materials Project"}, "ground_state": {"method": "r²SCAN", "program": "dft", "energy_above_hull_meV_per_atom": 89, "magnetic_order": "none"}, "notes_on_the_results": {"notes": ["A vibration at Γ is too near zero to tell whether the crystal would distort. It lies at 18i cm⁻¹, and its kinetic energy is 46% Ag, 36% S and 18% Al. The model can't be solved with that vibration. ε∞, which doesn't depend on the vibrations, is 6.70.", "The remaining notes are on the crystal's structure and ground state.", "The crystal lies 89 meV per atom above another structure of this formula, a measured one (COD 1509153) in space group I-42d."]}, "run_times": {"this_property": ["r²SCAN DFPT Γ-point phonons, permittivity and Born charges with their ground state (4 atoms, 242 k-points, further k-points of its own for the field's response): 46 s on 4 vCPUs (Intel Xeon).", "r²SCAN DFPT Γ-point phonons with their ground state (4 atoms, 864 k-points): 24 s on 16 vCPUs (Intel Xeon).", "r²SCAN single point with band energies, 9 runs (4 atoms, 196 k-points): from 6 s (bands at 11 k-points) to 11 s (bands at 197 k-points) on 4 vCPUs (Intel Xeon), summing to 63 s.", "Together these used 14 vCPU-minutes."]}}